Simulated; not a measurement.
{"formula": "HgWO3F2", "space_group": "P2_1/m", "property": "band gap", "method": {"name": "HSE06, without phonons or spin–orbit coupling, but for the values that name the coupling", "program": "dft"}, "notes": ["HSE06's band edges were sought on its k-mesh, at points where the ground state's bands lie at or near their edges, and where its own levels pointed to a narrower gap. So a place that symmetry doesn't fix is usually taken from those bands, and is only rough.", "The change that spin–orbit coupling makes to the gap is from HSE06 made self-consistent with it.", "Coordinates of k are in the reciprocal axes of the conventional cell."], "caution": "The crystal's structure or ground state is in some doubt; see the notes after the results.", "structure": {"cell": {"a": 3.825, "b": 10.562, "c": 5.589, "beta": 108.62}, "sites": [["Hg", "2a", 0, 0, 0], ["W", "2e", 0.3122, 0.25, 0.5089], ["O", "2e", 0.8007, 0.25, 0.5545], ["O", "4f", 0.1776, 0.1209, 0.2938], ["F", "4f", 0.4056, 0.1288, 0.7985]], "relaxed_in": "r²SCAN", "starting_structure": "a calculated one from the Open Quantum Materials Database"}, "values": {"band_gap_eV": 4.82, "gap_type": "indirect", "valence_top_at": "zone-boundary point k = (0.5, 0, 0)", "conduction_bottom_at": "near k = (0.13, 0, 0.1)", "least_direct_gap_eV": 5.1, "least_direct_gap_at": "near k = (0.14, 0, 0.13)", "band_gap_with_spin_orbit_eV": 4.69, "least_direct_gap_with_spin_orbit_eV": 4.96}, "ground_state": {"method": "r²SCAN", "program": "dft", "energy_above_hull_meV_per_atom": 0, "band_gap_eV": 3.69, "band_gap_with_spin_orbit_eV": 3.56, "magnetic_order": "none"}, "notes_on_the_results": {"notes": ["The remaining notes are on the crystal's structure and ground state.", "The crystal's relaxation moved far from the starting structure."], "on_the_method": {"known_error": "In our tests on 35 oxides of early transition metals to which it gave over 4 eV, HSE06's gap was always wider than the measured one, mostly an edge of absorption, by 1.0 eV on average."}}, "run_times": {"this_property": ["HSE06 single point with band energies, 2 runs (14 atoms): 18 s (20 k-points, bands at 4 k-points) and 27 s (24 k-points, bands at 7 k-points) on 16 vCPUs (Intel Xeon).", "HSE06+SOC single point with band energies (14 atoms, 20 k-points, bands at 4 k-points): 89 s on 16 vCPUs (Intel Xeon).", "Together these used 36 vCPU-minutes."]}}